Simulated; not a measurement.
{"formula": "Ca5(BO3)3F", "space_group": "Cm", "property": "relaxed structure and ground state", "method": {"name": "optB86b-vdW", "program": "VASP 6.6.1", "in_general": "The crystal is relaxed with density functional theory in VASP, a plane-wave PAW code, using optB86b-vdW, a nonlocal van der Waals functional, with spin. DFT starts from a learned potential's guess (PET-MAD or PET-OMat) where that lies near the starting structure, and from the starting structure too where the guess goes far. A few collinear magnetic orders are tried wherever a moment survives, and the relaxation keeps the starting symmetry unless such an order lowers it. All this is at 0 K, for perfectly ordered crystals, without zero-point energy, spin–orbit coupling or a Hubbard U. VASP gives the energies, forces and stresses, and our own optimiser moves the atoms and the cell, with the stress corrected for the finite cutoff."}, "structure": {"cell": {"a": 8.124, "b": 16.063, "c": 3.524, "beta": 100.64}, "sites": [["Ca", "2a", 0, 0, 0], ["Ca", "4b", 0.112, 0.3823, 0.2943], ["Ca", "4b", 0.2354, 0.1786, 0.6367], ["B", "2a", 0.3538, 0, 0.6766], ["B", "4b", 0.4198, 0.3041, 0.0511], ["O", "2a", 0.1811, 0, 0.5854], ["O", "4b", 0.0579, 0.1448, 0.0611], ["O", "4b", 0.2633, 0.327, 0.848], ["O", "4b", 0.4329, 0.228, 0.2407], ["O", "4b", 0.4413, 0.0746, 0.7231], ["F", "2a", 0.7946, 0, 0.3937]], "relaxed_in": "optB86b-vdW", "starting_structure": "a measured one from the Crystallography Open Database", "before_relaxation": {"space_group": "Cm", "cell": {"a": 8.129, "b": 16.051, "c": 3.539, "beta": 100.94}, "sites": [["Ca", "2a", 0, 0, 0], ["Ca", "4b", 0.1125, 0.3825, 0.2958], ["Ca", "4b", 0.2343, 0.1782, 0.6337], ["B", "2a", 0.3556, 0, 0.674], ["B", "4b", 0.42, 0.3043, 0.047], ["O", "2a", 0.1826, 0, 0.581], ["O", "4b", 0.0566, 0.1439, 0.055], ["O", "4b", 0.263, 0.3278, 0.843], ["O", "4b", 0.4359, 0.2293, 0.235], ["O", "4b", 0.444, 0.0737, 0.722], ["F", "2a", 0.7952, 0, 0.388]]}}, "values": {"volume_Å3_per_atom": 12.56, "density_g_per_cm3": 2.91, "formation_energy_eV_per_atom": -3.174, "band_gap_eV": 4.39, "least_direct_gap_eV": 4.39, "magnetic_order": "none"}, "measured": ["Measured at an unlisted temperature: a = 8.129 Å, b = 16.051 Å, c = 3.539 Å and β = 100.94° (Acta Crystallographica C 45, 1861, 1989; COD 2018872). The relaxed volume is 0.3% smaller. In the measured cell, the relaxed fractional coordinates put every atom within 0.04 Å of its measured place."], "notes_on_the_results": {"notes": ["Relaxed Ca₅(BO₃)₃F: space group Cm, 18 atoms in the primitive cell, 12.56 Å³ per atom, 2.91 g/cm³", "Neighbours: Ca1 has 4 O (1 at 2.26, 1 at 2.30 and 2 at 2.38 Å) and 2 F at 2.36 and 2.46 Å [CaO₄F₂ octahedron, angles 81 to 101°]. Ca2 has 5 O at 2.28 to 2.34 Å and 1 F at 2.39 Å [CaO₅F octahedron, angles 81 to 99°]. Ca3 has 8 O (6 at 2.33 to 2.54 and 2 at 2.90 to 3.00 Å). B1 and B2 have 3 O at 1.38 to 1.39 Å. O1 has 1 B at 1.38 Å and 4 Ca (1 at 2.26, 1 at 2.30 and 2 at 2.90 Å). O2, O3 and O5 have 1 B at 1.39 Å and 3 Ca at 2.29 to 2.50 Å. O4 has 1 B at 1.39 Å and 4 Ca (3 at 2.28 to 2.54 and 1 at 3.00 Å). F has 4 Ca (1 at 2.36, 2 at 2.39 and 1 at 2.46 Å). The shortest Ca–B distance is 2.76 Å and Ca–Ca 3.52 Å.", "Formation energy: −3.174 eV per atom, from fcc Ca (space group Fm-3m), α-rhombohedral B (space group R-3m), O₂ molecules and F₂ molecules.", "Magnetism: no moments survive from a start with parallel spins.", "Band gap (optB86b-vdW): 4.39 eV, direct, at Γ."]}, "run_times": {"this_calculation": ["VASP, optB86b-vdW single point, 2 runs (18 atoms): 79 s (20 k-points, spin-polarised, light settings) and 1.8 min (84 k-points) on 32 vCPUs (AMD EPYC).", "The learned potential PET-OMat, finite-difference Hessian to precondition DFT's relaxation (18 atoms): 13 s on 4 vCPUs (AMD EPYC).", "VASP, optB86b-vdW relaxation (18 atoms, 20 k-points, 3 steps): 78 s on 32 vCPUs (AMD EPYC).", "VASP, optB86b-vdW single point with band energies (18 atoms, 48 k-points, bands at 109 k-points): 2.6 min on 32 vCPUs (AMD EPYC).", "Together these used 3.7 vCPU-hours."]}}